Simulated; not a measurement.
{"formula": "LaTiO3", "space_group": "R-3c", "property": "band gap and magnetic moments under pressure", "method": {"name": "r²SCAN+U (U = 1.4 eV on Ti), from cells of slightly less and more volume with the shape and atoms relaxed, at 0 K", "program": "dft", "known_error": "In our tests of r²SCAN on nine mostly stiff crystals without moments, the gap's dE/d ln V was on average 1.0 eV from the measured one and its dE/dP 7 meV per GPa, though a soft crystal's error per GPa can be many times that, and those tests say nothing of a magnet's slopes."}, "notes": ["The remaining notes are on the crystal's structure and ground state.", "r²SCAN+U can choose the wrong magnetic order, or give one to a crystal that really has none.", "A U can give moments to a compound with one d electron that really has none, as it does the metal SrVO₃, and VO₂, whose ions really pair."], "values": {"gap_slope_with_pressure_meV_per_GPa": -15.0, "gap_slope_with_log_volume_eV": 2.66, "least_direct_gap_slope_with_log_volume_eV": 1.33, "log_moment_slope_with_log_volume": 0.45, "hydrostatic_bulk_modulus_GPa": 177}, "structure": {"cell": {"a": 5.749, "c": 13.13}, "sites": [["La", "6a", 0, 0, 0.25], ["Ti", "6b", 0, 0, 0], ["O", "18e", 0.4184, 0, 0.25]], "relaxed_in": "r²SCAN+U (U = 1.4 eV on Ti)", "starting_structure": "a calculated one from the Open Quantum Materials Database"}, "ground_state": {"method": "r²SCAN+U", "program": "dft", "energy_above_hull_meV_per_atom": 11, "band_gap_eV": 1.11, "magnetic_order": "antiferromagnetic"}, "notes_on_the_results": {"notes": ["With 2% less and more volume (steps of 0.02 in ln V), and the shape and atoms relaxed, in the same magnetic order, the pressure changes by +3.69 and −3.38 GPa, which is a bulk modulus of 177 GPa. Each 1% of volume changes a by 0.28% and c by 0.45%.", "The r²SCAN+U gap changes by −55 meV when squeezed and by +51 meV when stretched, so dE/d ln V is 2.66 eV and dE/dP is −15.0 meV per GPa.", "The least direct gap changes by −30 meV when squeezed and by +23 meV when stretched, so its dE/d ln V is 1.33 eV and its dE/dP is −7.5 meV per GPa.", "The integral of the spin density's size, which is 0.19 μB per atom, changes by −0.91% when squeezed and by +0.88% when stretched, so d ln m/d ln V is 0.45.", "The remaining notes are on the crystal's structure and ground state.", "The crystal lies 11 meV per atom above another structure of this formula, a measured one (COD 1532652) in space group Pnma."]}, "run_times": {"this_property": ["r²SCAN+U relaxation in a fixed cell, 5 runs (10 atoms, 7×7×7 k-mesh, spin-polarised): from 9 s (1 step) to 15 s (3 steps) on 16 vCPUs (AMD EPYC), summing to 61 s.", "r²SCAN+U single point with band energies, 3 runs (10 atoms, 7×7×7 k-mesh, bands at 54 k-points, spin-polarised): 7 to 10 s each on 16 vCPUs (AMD EPYC), summing to 25 s.", "Together these used 23 vCPU-minutes."]}}